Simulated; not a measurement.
{"formula": "C13H15NO4Zn", "space_group": "P-1", "property": "refractive index and optical absorption", "method": {"name": "r²SCAN+rVV10 by independent particles, moved to HSE06's gap, without excitons, local fields, phonons or spin–orbit coupling", "program": "dft", "known_error": "In our tests on three crystals of molecules or rare-gas atoms the refractive index was 6 to 9% too high, partly because their relaxed cells are denser than the measured ones."}, "notes": ["Local fields, which are strong in a molecule or a molecular ion, would lower the index most along its bonds, and can halve the birefringence, though they hardly changed a carbonate's.", "The onsets rest on HSE06's gap, which is too narrow in such crystals, and leave out excitons, which lower a real edge and so take back much of that error, or reverse it. In our two tests, that gap lay 0.3 and 0.4 eV above the measured edge of absorption.", "Coordinates of k are in the reciprocal axes of the conventional cell.", "The remaining notes are on the crystal's structure and ground state.", "In a crystal of molecules, the gap in r²SCAN+rVV10 was typically 35 to 45% narrower than by G₀W₀ in our tests."], "values": {"refractive_index_at_long_wavelengths": 1.79, "electronic_permittivity": 3.22, "refractive_index_at_589_nm": 1.87, "refractive_index_at_589_nm_by_polarisation": {"at 29° from a": 1.6, "at 27° from c": 1.94, "at 34° from b": 2.03}, "birefringence_at_long_wavelengths": 0.356, "birefringence_at_589_nm": 0.428, "abbe_number": 12, "onset_of_direct_absorption_at_1_per_μm_eV": 3.12, "onset_above_band_gap_eV": 0.0, "onset_of_direct_absorption_at_10_per_μm_eV": 3.15, "direct_absorption_at_589_nm_per_μm": 0, "efficiency_of_an_ideal_solar_cell_0.5_μm_thick_by_direct_absorption_percent": 2.9}, "structure": {"cell": {"a": 6.985, "b": 9.431, "c": 9.577, "alpha": 72.69, "beta": 94.6, "gamma": 87.56}, "sites": [["N", "2i", 0.159, 0.0947, 0.1822], ["H", "2i", 0.0338, 0.6313, 0.4443], ["H", "2i", 0.1436, 0.5235, 0.2573], ["H", "2i", 0.1813, 0.418, 0.9379], ["H", "2i", 0.2569, 0.6848, 0.0257], ["H", "2i", 0.1227, 0.3783, 0.1216], ["H", "2i", 0.2777, 0.4567, 0.6586], ["H", "2i", 0.3194, 0.9446, 0.872], ["H", "2i", 0.3213, 0.2146, 0.8514], ["H", "2i", 0.288, 0.1431, 0.6514], ["H", "2i", 0.497, 0.2421, 0.6021], ["H", "2i", 0.3671, 0.3723, 0.0847], ["H", "2i", 0.4312, 0.2121, 0.3688], ["H", "2i", 0.4851, 0.5576, 0.6069], ["H", "2i", 0.5093, 0.948, 0.3936], ["H", "2i", 0.4585, 0.4739, 0.7925], ["Zn", "2i", 0.0618, 0.1389, 0.3675], ["C", "2i", 0.0862, 0.7024, 0.3455], ["C", "2i", 0.0886, 0.8539, 0.3275], ["C", "2i", 0.1495, 0.6423, 0.2381], ["C", "2i", 0.1582, 0.9467, 0.1967], ["C", "2i", 0.2135, 0.7307, 0.1106], ["C", "2i", 0.2181, 0.8855, 0.0877], ["C", "2i", 0.2171, 0.1875, 0.0621], ["C", "2i", 0.2749, 0.672, 0.6944], ["C", "2i", 0.2213, 0.3486, 0.0508], ["C", "2i", 0.276, 0.9866, 0.9597], ["C", "2i", 0.2763, 0.135, 0.948], ["C", "2i", 0.3786, 0.5313, 0.6864], ["C", "2i", 0.4053, 0.1578, 0.5816], ["O", "2i", 0.0281, 0.9187, 0.4213], ["O", "2i", 0.0932, 0.6702, 0.6999], ["O", "2i", 0.3213, 0.2046, 0.4323], ["O", "2i", 0.3677, 0.7821, 0.697]], "relaxed_in": "r²SCAN+rVV10", "starting_structure": "a measured one from the Crystallography Open Database"}, "ground_state": {"method": "r²SCAN+rVV10", "program": "dft", "energy_above_hull_meV_per_atom": 136, "magnetic_order": "none"}, "notes_on_the_results": {"notes": ["Every transition is moved up by 0.70 eV, which makes the least direct gap 3.12 eV, as in HSE06. That is also its band gap.", "The transition across r²SCAN+rVV10's least direct gap, at the zone-boundary point k = (0, 0, 0.5), is weak: its Kane energy 2|p|²/m is 0.46 eV, as a mean over polarisations. The first transition at that point whose mean Kane energy is 1 eV or more lies 1.18 eV higher. But absorption is strong just above that gap, so the transition across the least direct gap doesn't describe the edge.", "Some polarisation reaches 1 per μm at 3.12 eV, and each has done so by 4.34 eV. But they don't all reach it at once until 4.65 eV.", "Up to 10 eV, the mean ε₂, smoothed by 0.1 eV, has 5 peaks, of which the lowest in energy and the most prominent are 1.2 at 3.2 eV, 5.6 at 4.7 eV, 2.4 at 5.6 eV and 1.4 at 7.6 eV.", "Sunlight (AM1.5G) offers 1.3 mA/cm² above the band gap of 3.12 eV, of which a film 500 nm thick on a mirror, with no reflection at its front, absorbs 1.1. With only the radiative loss of a perfect absorber with that gap, a film's efficiency would be 2.9%.", "The remaining notes are on the crystal's structure and ground state.", "Its volume ends 6% smaller than in the measured structure from which it began. The calculation leaves out thermal and zero-point expansion."]}, "run_times": {"this_property": ["HSE06 single point with band energies (68 atoms, 18 k-points, bands at 7 k-points): 34 s on 32 vCPUs (Intel Xeon).", "r²SCAN+rVV10 single point with independent-particle optics (68 atoms, 36 k-points, 261 bands, k·p interpolation between the k-points): 77 s on 16 vCPUs (Intel Xeon).", "r²SCAN+rVV10 single point with independent-particle optics (68 atoms, 36 k-points, 1 k-point for the optics, 86 empty bands): 61 s on 16 vCPUs (Intel Xeon).", "Together these used 55 vCPU-minutes."]}}